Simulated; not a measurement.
{"material": "amorphous Lu₁O₁.₂₉N₀.₁₄ on GaN", "family": "amorphous insulators on GaN and silicon carbide", "design": {"channel": "GaN", "host": "Lu", "guest": null, "share": 0.3, "nitrogen": 0.1}, "what": "band alignment of amorphous Lu₁O₁.₂₉N₀.₁₄ on GaN(0001)", "method": "The line-up is the mean of 10 stacks in r²SCAN, and the insulator's edges are the median of 6 vibrating cells in dielectric-dependent PBE0. All were quenched with the learned potential PET-MAD. The channel's edges are HSE06's, with spin–orbit coupling. The code is our DFT code, but for the channel's lattice and spin–orbit shift and the permittivity, which are VASP's. The interfaces are abrupt, with no interlayer. A stack has a gap if r²SCAN gives it over 0.3 eV at its one k-point. The others are averaged in, and the barriers are unsound if they are the majority. The optical permittivity is from r²SCAN in VASP.", "check_against_measurements": {"summary": "Barriers for holes were compared with 18 photoemission values from three groups, mostly of simple oxides on GaN. A change of insulator within one group's values was 0.63 eV off, against 1.03 eV for predicting no change, but among the metal oxides alone it was hardly better than predicting no change. Barriers for electrons failed the same check (1.6 eV off, no better than no change), and oxynitrides, the interface's own dipole and the other properties are unchecked.", "properties": {"barrier for holes": {"bar": "missed, with an error in a change of 0.63 eV, where 0.5 was allowed and predicting no change gives 1.03", "least_change_taken_as_resolved": "0.65 eV"}}, "failed": {"barrier for electrons": "an error in a change of 1.63 eV, against a bar of 0.50 and 1.60 for predicting no change"}}, "known_limit": "Against 12 measured cases on GaN and SiC, ten of this method's conduction edges were within about 0.8 eV, as often high as low. MgO's was about 3 eV too low, and that of an oxide of Al and Ti 1.5 eV too high. So a change in the barrier for electrons between insulators was no better than predicting none.", "caveats": ["By our own rule, a cell is partly crystallised if its cations' strongest Bragg peak is over half a perfect crystal's. Glassy ones have 0.15 to 0.4 of it, and some lie between.", "The hybrid's gaps of these glasses can miss those of real films by about 2 eV either way. Silica's is 9.9 eV against a measured 8.9 (Afanas'ev and Stesmans, 2000), and MgO's barriers on GaN are 2.3 eV for holes and 0.1 for electrons, against a measured 1.2 and 2.8 (Supardan and colleagues, 2019)."], "percent_of_stacks_with_a_gap": 100.0, "channel_gap_ev": 3.154, "values": {"electron_barrier_ev": 1.07, "hole_barrier_ev": -0.05, "insulator_gap_ev": 4.174, "density_g_cm3": 9.462, "optical_permittivity": 3.978}, "standard_errors_of_sampling": {"electron_barrier_ev": 0.191, "hole_barrier_ev": 0.158, "insulator_gap_ev": 0.186, "density_g_cm3": 0.077, "optical_permittivity": 0.025}, "partly_crystallised_but_counted_with_the_rest": {"stacks": "2 of 10", "cells_of_the_glass": "2 of 6"}, "definitions": "The barrier for holes is the channel's valence edge less the insulator's, and that for electrons is the insulator's conduction edge less the channel's. By our own rule, the glass's valence edge passes over one filled level for every 20 anions, which in oxides usually puts it 0.2 to 0.7 eV under the highest, and with nitrogen can put it further. Its conduction edge passes over up to as many empty levels that are spread over fewer than ten atoms.", "run_times": ["r²SCAN and HSE06 on the channel's crystal in our DFT code (4 atoms): 11 s on 16 vCPUs (Intel Xeon).", "melt, quench and vibrations of the glass with PET-MAD, 6 runs (102 atoms): 1,807 to 3,813 s each on 4 vCPUs (AMD EPYC).", "r²SCAN relaxation of the glass in our DFT code, 6 runs (102 atoms): 217 to 695 s each on 16 vCPUs (AMD EPYC).", "levels of the glass in our DFT code, once with HSE06 and twice with dielectric-dependent PBE0, 6 runs (102 atoms): 584 to 1,230 s each on 16 vCPUs (AMD EPYC, Intel Xeon).", "melt and quench of the insulator on the channel with PET-MAD, 10 runs (281 atoms): 1,352 to 1,628 s each on 16 vCPUs (AMD EPYC).", "r²SCAN relaxation of the stack in our DFT code, 10 runs (371 atoms): 505 to 1,163 s each on 16 vCPUs (AMD EPYC, Intel Xeon)."]}